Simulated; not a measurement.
{"formula": "Y2RuAu", "space_group": "P4/mmm", "property": "Mössbauer parameters", "of": {"nucleus": "99Ru"}, "method": {"name": "r²SCAN", "program": "dft", "known_error": "In our tests its isomer shifts missed 11 measured ones by 0.06 mm/s on average, of a range of 1.9."}, "notes": ["The parameters are for atoms at rest. Velocities are for the γ ray of 89.4 keV. The coupling is eQVzz, for the excited level's tabulated quadrupole moment Q of +231 mb (Stone, IAEA, INDC(NDS)-0833, 2021).", "The isomer shift is against Ru metal, from the density at the nucleus by a straight line that is fitted to the measured shifts of 11 sites. Four of those are complex ions, which we calculated in salts of our own choice. We haven't compared this nucleus's calculated couplings with measured ones.", "Spin–orbit coupling is left out, which can move the gradients at and beside Au. In our tests it moved some heavy elements' by next to nothing, and Bi's in Bi₂Se₃ by over half."], "caution": "The crystal's structure or ground state is in some doubt; see the notes after the results.", "values": {"sites": {"Ru": {"isomer_shift_mm_per_s": -0.13, "quadrupole_coupling_mm_per_s": -0.52, "Vzz_1e21_V_per_m2": -6.68, "asymmetry": 0, "Vzz_axis": "along c"}}}, "structure": {"cell": {"a": 4.921, "c": 3.506}, "sites": [["Y", "2e", 0, 0.5, 0.5], ["Ru", "1a", 0, 0, 0], ["Au", "1c", 0.5, 0.5, 0]], "relaxed_in": "r²SCAN", "starting_structure": "a calculated one from the Alexandria database"}, "ground_state": {"method": "r²SCAN", "program": "dft", "energy_above_hull_meV_per_atom": 67, "magnetic_order": "none"}, "notes_on_the_results": {"notes": ["By Löwdin's projections, Ru's d orbitals hold 7.59 electrons, and dxy + dx²−y² − (dxz + dyz)/2 − dz² is +0.03, with z along the axis of Vzz. These counts move charge from anions to cations, so they compare only between sites with like neighbours, and to about 0.03 electron. A positive imbalance makes Vzz more positive, but uneven p orbitals, which aren't counted, often outweigh it.", "The remaining notes are on the crystal's structure and ground state.", "The crystal lies 67 meV per atom above another structure of this formula, one from Alexandria in space group P4/mmm too but with its atoms arranged differently."]}, "run_times": {"this_property": ["r²SCAN single point with electric field gradients (4 atoms, 11,264 k-points): 19 s on 16 vCPUs (Intel Xeon).", "r²SCAN single point with electric field gradients (4 atoms, 4,608 k-points): 40 s on 4 vCPUs (Intel Xeon).", "r²SCAN single point (4 atoms, 2,560 k-points): 38 s on 4 vCPUs (Intel Xeon).", "Together these used 10 vCPU-minutes."]}}